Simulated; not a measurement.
{"formula": "In2Ga2Sn", "space_group": "P4/mbm", "property": "optical response and colour of a metal", "method": {"name": "r²SCAN", "program": "dft", "known_error": "In our tests on 21 metals, its reflectance near 633 nm missed the measured one by 4 percentage points in the median, but by 19 to 28 in copper, TiN and AuAl₂, and in an earlier test by 38 in VN."}, "notes": ["The spectrum is that of independent particles, without local fields or spin–orbit coupling. The free electrons' damping isn't calculated, but taken as 0.1 eV. The transitions between bands are smeared by 0.1 eV, and their lifetimes, which would smooth peaks and dips, are left out.", "A reflectance is a flat surface's at normal incidence, and the colour is that of its mirror reflection in daylight. They and ε are means over polarisations. The film is free-standing and has that mean ε, and the sunlight is AM1.5G. The sphere is far smaller than the wavelength, and a value for a range is a mean over photon energy.", "The lowest plasmon is taken as the first energy at which ε₁ rises through zero with an ε₂ under 2, or under 5 if that zero is sharp. The strongest peak of energy loss can lie far higher. Over 8 eV ε₁ often grazes zero, so the plasmon can be many eV wide, and another zero could have counted. Its energy hasn't been tested against measurement.", "The remaining notes are on the crystal's structure and ground state.", "r²SCAN puts grey tin, the reference for Sn, about 0.1 eV per atom too far below white tin, the metal (against the real difference in Mehl et al., arXiv:2010.07168). So a metal's formation energy can be about 0.1 eV too high for each Sn atom, as our fit to measured intermetallics also finds, with a wide scatter. That changes its energy above the hull only where elemental Sn is a competing phase."], "values": {"unscreened_plasma_energy_of_free_electrons_eV": 7.74, "least_unscreened_plasma_energy_over_polarisations_eV": 6.96, "polarisation_of_plasmon_and_onset": "across c", "lowest_plasmon_eV": 12.29, "interband_onset_eV": null, "reflectance_percent": {"450 nm": 88, "550 nm": 87, "633 nm": 86, "650 nm": 86}, "permittivity_at_633_nm": {"ε1": -40, "ε2": 22}, "interband_ε2": {"0.5 eV": 202, "0.75 eV": 161, "1 eV": 85, "1.25 eV": 58, "1.5 eV": 38, "2 eV": 21, "3 eV": 6.5, "5 eV": 1.6}, "plasmonic_quality_−ε1/ε2_at_633_nm": 1.8, "colour_CIELAB": {"L*": 95, "a*": 0, "b*": -1, "C*": 1}, "sunlight_absorbed_by_an_opaque_piece_percent": 12, "daylight_through_a_10_nm_film_percent": 11, "width_of_hyperbolic_range_eV": 0.0, "absorption_of_a_small_sphere_in_water_um2_per_um3": {"400 to 700 nm": 4.2, "700 to 1350 nm": 1.1}, "mean_interband_ε2_from_800_to_2500_nm": 103}, "structure": {"cell": {"a": 7.465, "c": 4.253}, "sites": [["In", "4g", 0.183, 0.683, 0], ["Ga", "4h", 0.3771, 0.8771, 0.5], ["Sn", "2b", 0, 0, 0.5]], "relaxed_in": "r²SCAN", "starting_structure": "a calculated one from the Alexandria database"}, "ground_state": {"method": "r²SCAN", "program": "dft", "energy_above_hull_meV_per_atom": 109, "magnetic_order": "none"}, "notes_on_the_results": {"notes": ["The free electrons' plasma energy is 7.74 eV (8.1 across c and 7.0 along c). The plasmon is given for light polarised across c, where the crystal conducts best. With the transitions between bands, the lowest plasmon lies at 12.29 eV, where that polarisation's ε₁ rises through zero and ε₂, with the free electrons' part, is 0.10.", "For light polarised across c, the ε₂ of the transitions between bands is already over 1 at 0.3 eV, the lowest energy that is looked at, so no onset is given. A clear window, in which it stays under 1 just above the plasmon, is looked for only where the plasmon lies under 5 eV.", "At 633 nm, by axis, ε is −48 + 19i across c and −25 + 28i along c. Depending on the polarisation, it reflects 90% across c and 77% along c, a contrast of 13 points.", "The absorption of a small sphere of it in water has no strong, clear peak between 0.5 and 5 eV, but rises to 57 μm² per μm³ by 5 eV. The sphere's plasmon needs ε₁ near −3.5 and a small ε₂."]}, "run_times": {"this_property": ["r²SCAN single point with independent-particle optics (10 atoms, 224 k-points, 112-point k-mesh for the optics, 135 bands, k·p interpolation between the k-points): 1.9 min on 4 vCPUs (Intel Xeon)."]}}